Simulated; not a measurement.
{"formula": "CaCe2S2F4", "space_group": "I4/mmm", "property": "magnetic ground state among collinear orders", "method": {"name": "r²SCAN", "program": "dft", "known_error": "On compounds of Ce, Yb and the actinides in our tests, it told rightly whether a magnet has a net moment or is an antiferromagnet in 29 of 41, and gave moments to 30 of 43 that have no magnetic order. Its competing phases and elements may have used any of our builds. Put on one zero, their energies agreed within 0.13 meV per atom in nine of ten, but about one magnetic run in fifty ended in another state."}, "notes": ["The moments are spins alone, and a site's is that within a sphere whose radius is about 0.4 of its atom's shortest bond.", "r²SCAN leaves the 4f electron of trivalent Ce at the Fermi level, which can make an insulator a metal. A partly filled 4f shell has several states in r²SCAN, and a calculation can end in one that is up to 0.1 eV per atom above the lowest.", "Beside the open 4f shell of trivalent Ce, Eu or Yb, the gap in r²SCAN usually opens at the 4f levels, and was 4 to 8 times too narrow in our tests on five oxides.", "The moment on Ce is the spin alone, without the orbital moment, which opposes the spin and is usually larger."], "caution": "Some of these results are doubtful; see the notes after them.", "values": {"magnetic_order": "ferromagnetic", "kind_of_order_is_decided_in_this_method": false, "net_moment_μB_per_formula_unit": 2.0, "magnetisation_T": 0.15, "site_moments_μB": {"Ce": 0.96}, "list_of_orders_from_another_structure_or_filling": [{"order": "parallel spins", "energy_meV_per_magnetic_atom": 0}, {"order": "spins opposed in none of the Ce–Ce pairs at 3.95 Å, none at 4.71 Å, none at 5.58 Å, none at 5.60 Å and all at 5.91 Å", "energy_meV_per_magnetic_atom": 0.0}, {"order": "spins opposed in none of the Ce–Ce pairs at 3.95 Å, all at 4.71 Å, none at 5.58 Å, none at 5.60 Å and all at 5.91 Å", "energy_meV_per_magnetic_atom": 0.1}, {"order": "spins opposed in all of the Ce–Ce pairs at 3.95 Å, half at 4.71 Å, none at 5.58 Å, none at 5.60 Å and none at 5.91 Å", "energy_meV_per_magnetic_atom": 0.2}, {"order": "spins opposed in half of the Ce–Ce pairs at 3.95 Å, half at 4.71 Å, all at 5.58 Å, all at 5.60 Å and none at 5.91 Å", "energy_meV_per_magnetic_atom": 0.9}]}, "structure": {"cell": {"a": 3.951, "c": 19.407}, "sites": [["Ca", "2a", 0, 0, 0], ["Ce", "4e", 0, 0, 0.3478], ["S", "4e", 0, 0, 0.1961], ["F", "8g", 0, 0.5, 0.0681]], "relaxed_in": "r²SCAN", "starting_structure": "a calculated one, made by putting other elements into a structure from the Materials Project or the Crystallography Open Database and relaxing it with the learned potential PET-OMat"}, "ground_state": {"method": "r²SCAN", "program": "dft", "energy_above_hull_meV_per_atom": 0}, "notes_on_the_results": {"notes": ["By their coarse meshes of k-points, the list's energies can be several meV off.", "The runs in the list of orders had another structure, spin state or filling of the orbitals than the ground state, so their energies don't measure the coupling of its spins.", "The lowest orders that were compared lie within 1 meV per magnetic atom of each other, so in this method the crystal would order only below about 10 K, if at all, unless other pairs of spins couple more strongly.", "The magnetic order is undecided, since the lowest states are too close to rank with confidence. One of them has opposed spins and no net moment, and the values are for another. The pairs that S bridges at over 140° are Ce–S–Ce at 5.59 Å (146°).", "This is the lowest state found from 19 collinear starts. The list's distances and energies, per Ce, are from rougher runs with fewer k-points, on one structure close to the final one. With the two compared states relaxed and with the full k-points, the best other state (spins opposed in none of the pairs at 3.95 Å, all at 4.71 Å, none at 5.58 Å, none at 5.60 Å and all at 5.91 Å) lies 0.1 meV per Ce higher. The gap depends on the order: in r²SCAN and on the same k-points, another state, with opposed spins and no net moment, has a gap that is 0.12 eV wider. In the rougher runs, an opposed order at +0.2 meV per Ce has a gap in r²SCAN that is 0.23 eV wider than parallel spins'. The list leaves out further states, from +0.5 up.", "Parallel spins gain 207 meV per Ce on leaving the crystal's symmetry, under which the electrons share a degenerate level's orbitals equally. That comes from filling some of those orbitals rather than others, together with the distortion, and mostly from the filling if the atoms hardly move.", "Spin–orbit coupling, which the search of orders leaves out, splits an f shell's levels by itself, so the real crystal may gain nothing by distorting.", "A distortion to a lower symmetry strains the crystal by up to 0.2%, which is averaged out in the structure that is given."]}}